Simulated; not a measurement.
{"what": "Decomposition of SiI3OH in the gas", "formula": "SiHOI3", "about": "The first step by which one uncharged molecule falls into two, in the gas, which competes with atomic layer deposition. Routes of several steps, chains of radicals, reactions between molecules and those on surfaces weren't searched, and any of them can be far faster. The molecule is a precursor, a co-reactant or a possible by-product of a cycle that deposits a conductor, and may never have been made. Formulas show which atoms are joined, and no multiple bonds.", "method": {"program": "The DFT code, in Gaussian basis sets, with all electrons and scalar relativity (X2C), but for the values that are marked as in plane waves.", "search": "The learned potential OrbMol-v2 searched each species' shapes, conformers and spins. It also ranked the breaking of every bond outside a ring, and the usual eliminations, in which an atom or group moves through a ring of up to six to another that then leaves. It sought the saddles of up to six with low products. DFT followed the loss of each ligand from a metal, and what the potential found likeliest of the rest. Retro-ene steps, those that break two bonds of a ring, and most within one alkyl group weren't searched.", "structures": "The lowest few forms of each low spin, and the saddles, were relaxed in PBE0-D3(BJ), which also gave the harmonic vibrations. That used x2c-TZVPPall on C and H, and the energies' basis on other atoms.", "energies": "Single points on those structures, each with a search for lower electronic states, in x2c-TZVPPall (quadruple zeta from K on) with added diffuse functions, and with no counterpoise correction. Open shells are unrestricted, and so is a singlet where that lowers it. Each species has the spin that is lowest in ωB97M-V, which is the main method, and a saddle has the molecule's. ωB97M(2) is a double hybrid, which can fail badly for a partly filled d shell.", "CCSD(T)": "On restricted Hartree–Fock orbitals, in x2c-TZVPPall, plus MP2's change on going to x2c-QZVPPall with added diffuse functions. Hf to Hg instead have cc-pwCVTZ-PP and cc-pwCVQZ-PP, with core potentials. The valence is correlated, with any shells just under it. It isn't extrapolated to a complete basis.", "plane_waves": "Four functionals that are used on metals' surfaces are shown for comparison, and enter no rate. They are PAW single points on the same structures and spins, with 10 Å or more between periodic images, and cutoffs centred on 510 or 570 eV. RPBE has no dispersion, and optB88-vdW is close kin to rev-vdW-DF2, so their agreement shows little.", "thermal_terms": "An ideal gas of rigid rotors with unscaled harmonic vibrations, in one conformer. The entropy of modes under about 100 cm⁻¹ is damped by Grimme's formula. All the methods share these terms, and the spin–orbit shift.", "charges_and_bond_orders": "Intrinsic charges come from the DFT code's own form of intrinsic atomic orbitals, and bond orders are Wiberg–Mayer indices in similar orbitals.", "rates": "A channel with a saddle has transition-state theory's rate, with no tunnelling. One without is a rough ceiling, as no path was calculated: the equilibrium constant, times the rate at which its products would rejoin at every collision of hard spheres 5 Å across. That ceiling and kT/h cap every channel. A barrier to rejoining, a change of spin or the need to line up can make the real rate lower by powers of ten. Each is then slowed to 100 Pa of N2 by Lindemann and Hinshelwood's formula, with strong collisions and harmonic states. They're forward rates alone, and an error of 10 kJ/mol changes one 8-fold at 300 °C. The shared entropies' error can be tenfold too, and isn't in the spread."}, "check_against_measurements": "A check on 9 measured activation energies (of β-hydride elimination from alkyls of B, Al and Ga, and of the decay of SiH4, Si2H6 and GeH4) missed its marks, as only 5 gave a saddle in PBE0. With ωB97M-V added for such saddles, 9 of the same cases give one, and ωB97M-V is off by a mean of 10 kJ/mol (6.3%), and most on Si2H6, whose saddle lies under its products. Its changes between like molecules are 83% off, and too few are clear for a verdict. On 36 measured main-group bond enthalpies (nearly all to H, halogens or alkyls, and none of them to Ga or In), ωB97M-V is off by a mean of 10 kJ/mol (3.1%), and passes the marks that were set beforehand. Those had too few cases like this molecule's fastest channel to check it. Against 5 measured rates of silanes' and aluminium alkyls' eliminations at high pressure, the rates were off by a mean factor of 18.1 in ωB97M-V, 19.8 in PBE0-D3(BJ) and 86.0 in r²SCAN-D4. As free-energy barriers, in ωB97M-V, 8 differences between them of over 0.2 eV (0.68 on average) were 29% off, and 100% had the right sign. So ωB97M-V missed our pass mark (tenfold, with differences under 50% off and 85% right in sign). No transition metal's rate was checked, nor the slowing at low pressure.", "searched": {"starts_of_the_molecule": 24, "channels_ranked_by_the_learned_potential": 6, "saddles_sought": 2, "saddles_that_it_found": 2}, "channels": [{"reaction": "SiI3OH → SiI2O + HI", "how": "I moves from Si to H through a ring of 4 atoms, and the bond between that H and O breaks", "products_less_the_molecule": {"enthalpy_at_298_K_kJ_per_mol": {"ωB97M-V": 245.7, "PBE0-D3(BJ)": 253.1, "r²SCAN-D4": 236.5, "ωB97M(2)": 240.7, "CCSD(T)": 239.3}, "agreement": "They agree on its sign, and span 17 kJ/mol, or 7% of ωB97M-V's.", "the_same_in_plane_waves": {"rev-vdW-DF2": 212.5, "r²SCAN+rVV10": 239.1, "optB88-vdW": 211.2, "RPBE": 190.0}, "spin–orbit_shift_within_those_kJ_per_mol (self-consistent two-component PBE0's)": -0.4, "PBE0-D3(BJ)_entropy_at_298_K_and_1_bar_J_per_mol_K": 140}, "saddle": {"notes": "It's the lowest of 16 tries with the learned potential, refined in PBE0-D3(BJ). It was followed downhill to both sides in PBE0-D3(BJ). In ωB97M-V's enthalpy it lies below the separate products.", "over_the_molecule": {"enthalpy_at_298_K_kJ_per_mol": {"ωB97M-V": 229.3, "PBE0-D3(BJ)": 225.9, "r²SCAN-D4": 212.9, "ωB97M(2)": 225.6, "CCSD(T)": 224.0}, "agreement": "They agree on its sign, and span 16 kJ/mol, or 7% of ωB97M-V's.", "the_same_in_plane_waves": {"rev-vdW-DF2": 191.1, "r²SCAN+rVV10": 213.4, "optB88-vdW": 190.0, "RPBE": 189.7}, "spin–orbit_shift_within_those_kJ_per_mol (self-consistent two-component PBE0's)": -0.3, "PBE0-D3(BJ)_entropy_at_298_K_and_1_bar_J_per_mol_K": -1}, "in_PBE0-D3(BJ)": {"imaginary_wavenumber_cm⁻¹": 148, "breaking": [{"bond": "Si–I", "length_Å": 3.255, "PBE0_order": 0.16}, {"bond": "O–H", "length_Å": 1.752, "PBE0_order": 0.1}], "forming": [{"bond": "I–H", "length_Å": 1.671, "PBE0_order": 0.84}], "atoms_Å": "O 0.000 0.000 0.000; H 0.088 0.828 -1.542; Si 1.003 -1.063 -0.440; I 0.775 0.849 -3.065; I 3.340 -0.956 0.056; I 0.366 -3.195 -1.316"}}, "forward_rate_at_300_°C": {"log10_per_s_in_100_Pa_of_N2": {"ωB97M-V": -8.0, "PBE0-D3(BJ)": -7.7, "r²SCAN-D4": -6.5, "ωB97M(2)": -7.7, "CCSD(T)": -7.5}, "in_ωB97M-V": {"at_high_pressure": {"log10_per_s": -8.0, "Arrhenius_energy_kJ_per_mol": 231, "log10_of_the_prefactor_per_s": 13.1}, "log10_of_the_share_of_10_Pa_of_this_reactant_that_this_step_alone_would_split_at_equilibrium": -5.5}}}, {"reaction": "SiI3OH → SiI2OH + I", "how": "a covalent bond breaks", "products_less_the_molecule": {"enthalpy_at_298_K_kJ_per_mol": {"ωB97M-V": 281.3, "PBE0-D3(BJ)": 280.9, "r²SCAN-D4": 271.5, "ωB97M(2)": 292.8, "CCSD(T)": 289.2}, "agreement": "They agree on its sign, and span 21 kJ/mol, or 8% of ωB97M-V's.", "the_same_in_plane_waves": {"rev-vdW-DF2": 267.9, "r²SCAN+rVV10": 274.4, "optB88-vdW": 264.7, "RPBE": 239.3}, "spin–orbit_shift_within_those_kJ_per_mol (self-consistent two-component PBE0's)": -31.7, "PBE0-D3(BJ)_entropy_at_298_K_and_1_bar_J_per_mol_K": 145}, "ceiling_on_the_forward_rate_at_300_°C": {"log10_per_s_in_100_Pa_of_N2": {"ωB97M-V": -9.0, "PBE0-D3(BJ)": -8.9, "r²SCAN-D4": -8.2, "ωB97M(2)": -9.9, "CCSD(T)": -9.6}, "in_ωB97M-V": {"at_high_pressure": {"log10_per_s": -8.4, "Arrhenius_energy_kJ_per_mol": 281, "log10_of_the_prefactor_per_s": 17.3}, "log10_of_the_share_of_10_Pa_of_this_reactant_that_this_step_alone_would_split_at_equilibrium": -7.0}}}], "these_channels_together": {"conditions": "10 Pa of the vapour in 100 Pa of N2. In ωB97M-V at 300 °C the fastest is SiI3OH → SiI2O + HI, which has the rate of its saddle. It's for single molecules, with no oligomer counted.", "fastest_of_them_at_300_°C": "the same in every method", "log10_of_the_forward_rate_per_s": {"100 °C": {"ωB97M-V": -19.3, "PBE0-D3(BJ)": -18.8, "r²SCAN-D4": -17.0, "ωB97M(2)": -18.8, "CCSD(T)": -18.5}, "200 °C": {"ωB97M-V": -12.4, "PBE0-D3(BJ)": -12.1, "r²SCAN-D4": -10.7, "ωB97M(2)": -12.0, "CCSD(T)": -11.9}, "300 °C": {"ωB97M-V": -7.9, "PBE0-D3(BJ)": -7.7, "r²SCAN-D4": -6.5, "ωB97M(2)": -7.6, "CCSD(T)": -7.5}, "400 °C": {"ωB97M-V": -4.8, "PBE0-D3(BJ)": -4.6, "r²SCAN-D4": -3.6, "ωB97M(2)": -4.6, "CCSD(T)": -4.4}}, "spread_across_methods_in_powers_of_ten": {"100 °C": 2.3, "200 °C": 1.8, "300 °C": 1.4, "400 °C": 1.2}, "°C_at_which_the_forward_rate_reaches_0.01_per_s": {"ωB97M-V": 525, "PBE0-D3(BJ)": 515, "r²SCAN-D4": 475, "ωB97M(2)": 515, "CCSD(T)": 510}, "°C_at_which_SiI3OH → SiI2O + HI_alone_would_split_1%_of_10_Pa_of_its_reactant_at_equilibrium": {"ωB97M-V": 555, "PBE0-D3(BJ)": 580, "r²SCAN-D4": 525, "ωB97M(2)": 540, "CCSD(T)": 535}}, "species": [{"species": "SiI3OH", "spin_in_ωB97M-V": "singlet", "in_PBE0-D3(BJ)": {"bond_lengths_Å": {"O–H": [0.96], "Si–O": [1.63], "Si–I": [2.42, 2.44]}, "dipole_moment_D": 1.17, "highest_filled_level_eV": -7.61, "orbital_gap_eV": 5.59, "zero_point_energy_kJ_per_mol": 45.4, "entropy_at_298_K_J_per_mol_K": 408, "atoms_Å": "O 0.000 0.000 0.000; H 0.143 0.934 0.163; Si 1.145 -0.801 -0.834; I 1.426 0.174 -3.047; I 3.279 -0.700 0.334; I 0.362 -3.080 -0.995"}}, {"species": "I", "spin_in_ωB97M-V": "doublet"}, {"species": "SiI2OH", "spin_in_ωB97M-V": "doublet", "in_PBE0-D3(BJ)": {"bond_lengths_Å": {"O–H": [0.96], "Si–O": [1.64], "Si–I": [2.45, 2.47]}, "atoms_Å": "O 0.000 0.000 0.000; H 0.427 0.751 0.419; Si -1.448 -0.474 0.601; I -1.653 -2.870 0.149; I -1.553 0.061 3.007"}}, {"species": "HI", "spin_in_ωB97M-V": "singlet", "in_PBE0-D3(BJ)": {"bond_lengths_Å": {"I–H": [1.61]}, "atoms_Å": "I 0.000 0.000 0.000; H -0.217 1.448 -0.671"}}, {"species": "SiI2O", "spin_in_ωB97M-V": "singlet", "in_PBE0-D3(BJ)": {"bond_lengths_Å": {"Si–O": [1.51], "Si–I": [2.4]}, "atoms_Å": "O 0.000 0.000 0.000; Si -1.193 -0.763 -0.527; I -1.233 -3.136 -0.856; I -3.278 0.246 -1.140"}}], "relaxed_again_in_plane_waves": {"method": "From the same search, relaxed in rev-vdW-DF2 with the spin held, and with vibrations by finite differences. Its entropy is harmonic, at 1 bar, with softer modes raised to 50 cm⁻¹.", "species": [{"species": "SiI3OH", "in_rev-vdW-DF2": {"spin": "singlet", "entropy_at_298_K_J_per_mol_K": 419, "wavenumbers_cm⁻¹_(imaginary_as_negative)": "63 70 109 146 189 219 237 402 408 794 894 3708"}}]}, "run_times": ["search over shapes, conformers and spins, with the learned potential OrbMol-v2, 4 runs (2 to 6 atoms): 10 to 31 s each on 4 vCPUs (AMD EPYC).", "rev-vdW-DF2 relaxations and vibrations in plane waves, in the DFT code (6 atoms): 525 s on 8 vCPUs (AMD EPYC).", "single points in four functionals in plane waves, in the DFT code, 7 runs (1 to 6 atoms): 49 to 297 s each on 8 vCPUs (AMD EPYC).", "PBE0-D3(BJ) relaxations and vibrations, in the DFT code, 5 runs (1 to 6 atoms): 8 to 673 s each on 4 vCPUs (AMD EPYC).", "single points in four functionals, with PBE0's charges and bond orders, in the DFT code, 6 runs (1 to 6 atoms): 8 to 163 s each on 4 vCPUs (AMD EPYC).", "survey of the ways to fall apart, with the learned potential OrbMol-v2 (6 atoms): 27 s on 4 vCPUs (Intel Xeon).", "PBE0 single points without and with spin–orbit coupling, in the DFT code, 6 runs (1 to 6 atoms): 4 to 38 s each on 4 vCPUs (AMD EPYC).", "CCSD(T) in a triple-zeta basis, and MP2 in a quadruple-zeta one, in the DFT code, 2 runs (6 atoms): 37 to 63 s each on 16 vCPUs (AMD EPYC).", "CCSD(T) in a triple-zeta basis, and MP2 in a quadruple-zeta one, in the DFT code, 2 runs (1 to 2 atoms): 5 s each on 4 vCPUs (AMD EPYC).", "CCSD(T) in a triple-zeta basis, and MP2 in a quadruple-zeta one, in the DFT code, 2 runs (4 to 5 atoms): 29 to 157 s each on 8 vCPUs (AMD EPYC).", "search for a saddle point, with the learned potential OrbMol-v2, 2 runs (6 atoms): 51 to 183 s each on 4 vCPUs (Intel Xeon).", "PBE0-D3(BJ) saddle search and vibrations, in the DFT code (6 atoms): 992 s on 4 vCPUs (AMD EPYC)."]}